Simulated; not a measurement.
{"material": "amorphous Al₂SiO₅", "defect": "interstitial Cu", "method": "These results are calculated by density functional theory, in the hybrid HSE06 unless a key names another functional. The film is modelled by 6 periodic cells, with no surface, which were chosen from 8 for a low energy, a wide gap and few dangling bonds. First the learned potential PET-MAD-S 1.6 quenched them from the melt at about 70 K/ps, with springs to keep hot anions from pairing. r²SCAN then aged each by keeping whichever of over 100 local disturbances lowered it, and r²SCAN+rVV10 relaxed it to zero stress. Plain r²SCAN then relaxed its atoms once more. Each site is a random hollow of a cell. The film only relaxes about the defect, and isn't melted or annealed with it, so an impurity that was there during growth may be bonded otherwise. The search can move the defect by a bond or more, and to another place at each charge. Our plane-wave PAW DFT code relaxed each charge at fixed volume and spin, first in r²SCAN (500 eV) from distorted starts and from the neighbouring charges' structures, and then in HSE06 (450 eV) from the best of those, at the k-point (¼, ¼, ¼), with Γ too for the band edges. Spin–orbit coupling and zero-point motion are left out. Charged cells have Kumagai and Oba's correction, and vertical levels that of Gake et al., both in our own code, with the film's dielectric constants from perturbation theory in r²SCAN, at Γ in one to three of its cells.", "known_error": "In our tests, mostly on vacancies, H and main-group guests in oxides and nitrides, a site's thermodynamic level in HSE06 moved by 0.05 eV in VASP at the same structures (root mean square), by 0.2 in a cell four times as large, and by 0.2 with 60% more starts, which moved a mean of six sites by 0.1. Most hardly moved, and a few by 1 eV or more. Those starts moved HSE06's vertical levels by 0.4 eV, and formation energies in both HSE06 and r²SCAN by 0.2, apart from two sites in Si₃N₄. Where we compared them, HSE06's gaps of such cells lay from about 1.5 eV under measured ones (SiO₂ and AlN) to about 1 over (Nb₂O₅), so whether a level near an edge is in a real film's gap isn't settled.", "check_against_measurements": "In HSE06, eleven vertical levels in amorphous oxides were 0.9 eV from measured absorption, photoemission and detrapping energies (root mean square), which misses our bar of 0.6, though an absorption also has the attraction that these leave out. The error in a change was 1.2 eV, against 2.1 for predicting none. HSE06's thermodynamic levels in two silicate glasses failed against redox potentials in melts: under 80% of pairs were in order, and changes were worse than predicting none. A melt compensates each charge and these cells don't, and the errors follow the defect's charge, by about 1 eV for each unit.", "warnings": ["Some of these results are doubtful; see the notes after them."], "definitions": "A level is the Fermi level at which two relaxed charges are equal in energy, whatever barrier lies between them. A vertical level keeps the atoms of its first charge, and has no attraction between electron and hole. Each method's edges are its own highest filled and lowest empty levels of the same cell with nothing added. They can be tail states, and they and the film's own traps can lie on the miscoordinated atoms that a fast quench leaves. U is the level at which a charge gains an electron less that at which it loses one. It is given only at sites where every carrier is on or beside the defect, and the spin on the Cu changes in both steps with no bond between anions made or broken, so its mean needn't be the difference of the mean levels. A carrier counts as spread if under about half of it lies in a sphere of 15 atoms' volume. So small a cell can't hold a shallow, hydrogen-like state. A state with no unpaired electron is spin-restricted. Each method has its own state of each charge, which is the lowest that it found, except that one with a spread carrier has to be 0.7 eV lower to count, and one with a carrier trapped elsewhere 0.5 eV. Charges that weren't tried can be lower, as the film itself can trap further carriers. A bond is any contact within 0.45 Å of the covalent radii's sum that no third atom bridges at over 80°. Formation energies have the Fermi level at the method's own valence edge, and exchange atoms with fcc Cu. They leave out what the glass itself gained, where undoing the defect shows a gain. If the Cu held all the change, its formal valence would be the charge. An atom's spin or share is that in its Voronoi cell.", "charges_tried": ["+2", "+1", "0", "−1"], "charges_left_out_as_too_large_for_the_cell": ["+3"], "site": "4 of 6", "place_angstrom": [10.32, 5.82, 6.35], "the_host_cells_atoms_by_number_of_bonds_in_r2scan": {"Al": {"4": 18, "5": 10}, "O": {"2": 32, "3": 38}, "Si": {"4": 14}}, "structure_before_relaxing_made_from_the_r2scan_host": {"lattice_angstrom": [[10.926, -0.213, -0.21], [-0.213, 11.129, -0.059], [-0.21, -0.06, 11.373]], "positions_angstrom": {"Al1": [10.0, 1.47, 10.23], "Al2": [3.69, 10.87, 7.32], "Al3": [9.95, 1.62, 2.02], "Al4": [9.82, 5.96, 1.42], "Al5": [5.88, 5.99, 9.34], "Al6": [1.77, 3.12, 2.97], "Al7": [2.98, 7.51, 5.76], "Al8": [1.18, 3.18, 8.48], "Al9": [6.6, 6.09, 1.2], "Al10": [0.77, 9.32, 4.86], "Al11": [3.62, 2.87, 5.67], "Al12": [2.98, 0.71, 4.6], "Al13": [1.22, 1.07, 0.78], "Al14": [10.4, 7.32, 9.22], "Al15": [5.35, 3.77, 0.96], "Al16": [4.93, 5.33, 3.99], "Al17": [-0.33, 4.64, 10.4], "Al18": [6.81, 1.08, 1.18], "Al19": [8.68, 5.69, 7.91], "Al20": [7.74, 8.17, 2.34], "Al21": [1.74, 6.27, 3.67], "Al22": [2.37, 0.58, 9.77], "Al23": [8.44, 3.48, 0.31], "Al24": [7.26, 8.4, 8.08], "Al25": [7.61, 3.24, 8.7], "Al26": [5.52, 8.25, 11.41], "Al27": [3.51, 3.66, 9.93], "Al28": [5.66, 2.2, 3.63], "O29": [5.34, 9.38, 4.23], "O30": [8.39, 2.62, 10.13], "O31": [2.82, 9.08, 6.75], "O32": [9.15, 1.38, 6.06], "O33": [2.52, 2.31, 9.28], "O34": [1.54, 7.72, 4.74], "O35": [0.38, 2.98, 6.96], "O36": [2.25, 2.08, 1.72], "O37": [2.45, 2.41, 4.42], "O38": [8.39, 6.2, 6.28], "O39": [10.24, 5.56, 8.85], "O40": [7.21, 1.9, 4.26], "O41": [5.42, 5.12, 2.27], "O42": [2.62, 6.77, 0.73], "O43": [5.22, 10.34, 6.67], "O44": [9.47, 3.7, 5.05], "O45": [3.12, 6.6, 7.2], "O46": [8.81, 3.63, 7.47], "O47": [6.91, 8.36, 6.22], "O48": [1.99, 10.75, 8.23], "O49": [2.98, 0.13, 0.08], "O50": [5.92, 7.44, 8.49], "O51": [1.88, 10.49, 4.3], "O52": [1.28, 4.69, 0.01], "O53": [6.09, 6.08, 5.01], "O54": [2.08, 4.69, 8.91], "O55": [3.59, 1.15, 6.25], "O56": [0.25, 9.55, 6.5], "O57": [8.29, 6.78, 1.36], "O58": [5.67, 6.51, 10.99], "O59": [0.54, 6.9, 2.2], "O60": [9.47, 4.91, 2.76], "O61": [1.68, 9.13, 0.89], "O62": [0.85, 8.37, 8.78], "O63": [3.99, 8.98, 11.11], "O64": [0.04, 0.26, 2.01], "O65": [6.2, 10.88, 2.12], "O66": [6.89, 9.19, 10.92], "O67": [9.0, 0.02, 10.45], "O68": [-0.01, 2.99, 3.23], "O69": [3.73, 9.89, 2.17], "O70": [4.34, 0.44, 9.05], "O71": [3.47, 6.31, 4.38], "O72": [5.65, 2.29, 1.85], "O73": [9.34, 0.54, 3.49], "O74": [4.63, 0.71, 3.82], "O75": [8.29, 2.04, 1.42], "O76": [6.45, 0.58, 10.73], "O77": [9.64, 4.75, 0.12], "O78": [10.66, 2.08, 0.48], "O79": [7.29, 4.99, 8.88], "O80": [7.94, 7.64, 3.97], "O81": [6.95, 4.37, 0.49], "O82": [-0.22, 7.35, 11.19], "O83": [8.76, 7.52, 8.55], "O84": [-0.18, 3.1, 9.56], "O85": [0.68, 0.74, 10.4], "O86": [4.88, 2.62, 10.56], "O87": [8.56, 9.61, 1.85], "O88": [3.31, 4.0, 6.83], "O89": [7.45, 10.6, 5.13], "O90": [3.81, 4.4, 0.23], "O91": [4.84, 3.52, 4.49], "O92": [6.32, 2.11, 8.43], "O93": [10.36, 9.16, 3.6], "O94": [4.47, 4.92, 8.95], "O95": [2.35, 4.79, 2.47], "O96": [0.8, 5.05, 4.48], "O97": [7.27, 10.08, 8.53], "O98": [6.11, 7.85, 1.74], "Si99": [10.36, 4.15, 3.81], "Si100": [7.41, 10.44, 10.08], "Si101": [6.18, 9.73, 5.6], "Si102": [4.96, 10.42, 3.03], "Si103": [5.49, 1.43, 9.61], "Si104": [7.39, 6.96, 5.29], "Si105": [1.37, 9.35, 7.61], "Si106": [8.31, 0.87, 4.78], "Si107": [9.75, 2.86, 6.38], "Si108": [3.23, 5.19, 7.86], "Si109": [9.76, 10.24, 2.66], "Si110": [2.5, 5.15, 0.87], "Si111": [3.16, 9.81, 0.66], "Si112": [1.21, 7.61, 0.85], "Cu113": [10.32, 5.82, 6.35]}}, "gap_in_hse06_ev": 5.76, "gap_in_r2scan_ev": 4.61, "levels": [{"charges": "+2/+1", "above_valence_edge_in_hse06_ev": 1.82, "below_conduction_edge_in_hse06_ev": 3.94, "above_valence_edge_in_r2scan_ev": 0.94}, {"charges": "+1/0", "above_valence_edge_in_hse06_ev": 4.96, "below_conduction_edge_in_hse06_ev": 0.8, "above_valence_edge_in_r2scan_ev": 3.97}, {"charges": "0/−1", "above_valence_edge_in_hse06_ev": 3.95, "below_conduction_edge_in_hse06_ev": 1.8, "above_valence_edge_in_r2scan_ev": 2.95}, {"charges": "+1/−1", "above_valence_edge_in_hse06_ev": 4.46, "below_conduction_edge_in_hse06_ev": 1.3, "above_valence_edge_in_r2scan_ev": 3.46}], "vertical_levels": [{"from_charge": "+2", "to_charge": "+1", "above_valence_edge_in_hse06_ev": 3.27, "below_conduction_edge_in_hse06_ev": 2.49}, {"from_charge": "+1", "to_charge": "+2", "above_valence_edge_in_hse06_ev": -0.46, "below_conduction_edge_in_hse06_ev": 6.22, "notes_on_hse06": ["Here it lies within the valence band."]}, {"from_charge": "0", "to_charge": "+1", "above_valence_edge_in_hse06_ev": 2.26, "below_conduction_edge_in_hse06_ev": 3.5}, {"from_charge": "0", "to_charge": "−1", "above_valence_edge_in_hse06_ev": 5.72, "below_conduction_edge_in_hse06_ev": 0.04}, {"from_charge": "−1", "to_charge": "0", "above_valence_edge_in_hse06_ev": 1.94, "below_conduction_edge_in_hse06_ev": 3.81}], "u_by_charge_in_hse06_ev": {"+1": 3.14, "0": -1.0}, "states_in_hse06": [{"charge": "+2", "unpaired_electrons": 1, "carriers": "on or beside the defect", "lowest_of_the_charges_tried_at_fermi_levels": "below 1.82 eV", "formation_energy_in_r2scan_ev": -1.66, "correction_included_in_hse06_ev": 1.4, "bonds_of_the_added_Cu": "O at 1.93, O at 1.95, O at 2.05, O at 2.05 Å", "atoms_with_most_spin": [{"atom": "Cu113", "spin": 0.76}], "unpaired_electrons_tried_in_either_method": [1], "starts": {"HSE06": 1, "r²SCAN": 13}, "largest_force_ev_per_angstrom": 0.039, "relaxed_positions_of_atoms_that_moved_over_0.15_angstrom": {"Al2": [3.76, 11.1, 7.4], "Al4": [9.92, 6.08, 1.31], "Al7": [2.65, 7.29, 5.77], "Al10": [0.93, 9.4, 5.18], "Al17": [-0.45, 4.48, 10.45], "Al21": [1.76, 6.2, 3.52], "O31": [2.29, 8.86, 6.48], "O34": [1.1, 7.46, 4.75], "O39": [10.14, 5.51, 8.99], "O42": [2.6, 6.76, 0.47], "O43": [4.97, 10.15, 6.66], "O44": [9.56, 3.87, 5.08], "O48": [2.17, 10.6, 8.26], "O53": [6.06, 6.17, 4.87], "O56": [0.07, 9.8, 6.68], "O59": [0.7, 6.99, 2.16], "O60": [9.83, 5.5, 3.08], "O62": [0.72, 8.37, 8.86], "O64": [0.09, 0.24, 2.17], "O68": [-0.19, 3.12, 3.1], "O77": [9.67, 4.65, 0.33], "O80": [8.12, 7.58, 4.0], "O82": [-0.34, 7.35, 11.32], "O87": [8.74, 9.47, 1.99], "O89": [7.29, 10.75, 5.32], "O93": [10.42, 9.19, 3.89], "O95": [2.41, 4.87, 2.34], "O96": [1.08, 4.76, 4.34], "Si105": [1.22, 9.35, 7.7], "Si109": [9.83, 10.24, 2.84], "Cu113": [10.03, 7.29, 4.06]}}, {"charge": "+1", "unpaired_electrons": 0, "carriers": "on or beside the defect", "lowest_of_the_charges_tried_at_fermi_levels": "above 1.82 eV and below 4.46 eV", "formation_energy_in_r2scan_ev": -0.72, "correction_included_in_hse06_ev": 0.46, "bonds_of_the_added_Cu": "O at 1.99, O at 2.08 Å", "other_minima": [{"uncorrected_energy_over_this_in_hse06_ev": 0.07, "unpaired_electrons": 0}], "unpaired_electrons_tried_in_either_method": [0, 2], "starts": {"HSE06": 2, "r²SCAN": 22}, "largest_force_ev_per_angstrom": 0.016, "relaxed_positions_of_atoms_that_moved_over_0.15_angstrom": {"O34": [1.28, 7.59, 4.92], "O38": [8.58, 6.29, 6.19], "O51": [2.03, 10.37, 4.36], "Cu113": [10.36, 6.78, 5.46]}}, {"charge": "0", "unpaired_electrons": 1, "carriers": "on or beside the defect", "formation_energy_in_r2scan_ev": 3.26, "bonds_of_the_added_Cu": "O at 2.04, O at 2.38, Al at 2.61, Si at 2.88 Å", "atoms_with_most_spin": [{"atom": "Cu113", "spin": 0.46}, {"atom": "Al7", "spin": 0.12, "from_the_added_atom_angstrom": 2.6, "bonds": "O at 1.76, O at 1.78, O at 1.82, O at 1.95, Cu at 2.61 Å"}], "unpaired_electrons_tried_in_either_method": [1], "starts": {"HSE06": 2, "r²SCAN": 23}, "largest_force_ev_per_angstrom": 0.019, "relaxed_positions_of_atoms_that_moved_over_0.15_angstrom": {"Al2": [3.75, 11.05, 7.38], "Al7": [2.8, 7.19, 5.88], "Al8": [1.27, 3.28, 8.37], "O31": [2.65, 8.67, 6.86], "O35": [0.35, 3.25, 6.88], "O45": [3.84, 6.39, 7.05], "O50": [5.94, 7.5, 8.64], "O51": [1.99, 10.48, 4.48], "O60": [9.45, 4.75, 2.52], "O62": [0.77, 8.5, 8.92], "O71": [3.37, 6.1, 4.36], "O77": [9.6, 4.79, -0.03], "O88": [3.07, 3.83, 6.97], "O96": [0.62, 5.13, 4.42], "Si99": [10.27, 4.1, 3.69], "Cu113": [11.79, 5.31, 6.2]}}, {"charge": "−1", "unpaired_electrons": 0, "carriers": "on or beside the defect", "lowest_of_the_charges_tried_at_fermi_levels": "above 4.46 eV", "formation_energy_in_r2scan_ev": 6.21, "correction_included_in_hse06_ev": 0.03, "bonds_of_the_added_Cu": "O at 2.13, Si at 2.20, O at 2.35, O at 2.42, Al at 2.92 Å", "unpaired_electrons_tried_in_either_method": [0], "starts": {"HSE06": 2, "r²SCAN": 37}, "largest_force_ev_per_angstrom": 0.045, "relaxed_positions_of_atoms_that_moved_over_0.15_angstrom": {"Al2": [3.79, 11.07, 7.42], "Al4": [9.97, 5.83, 1.1], "Al7": [2.99, 7.23, 5.83], "Al8": [1.25, 3.17, 8.34], "Al10": [0.9, 9.26, 5.03], "Al11": [3.54, 2.98, 5.77], "Al12": [3.09, 0.72, 4.73], "Al14": [10.29, 7.37, 9.36], "Al17": [-0.04, 4.56, 10.25], "Al20": [7.89, 8.04, 2.33], "Al27": [3.34, 3.69, 9.9], "O31": [2.79, 8.57, 6.99], "O35": [0.32, 3.1, 6.86], "O39": [10.33, 5.65, 8.75], "O43": [5.08, 10.25, 6.64], "O44": [9.39, 3.79, 4.91], "O45": [4.21, 6.16, 6.58], "O48": [2.16, 10.62, 8.24], "O51": [2.14, 10.39, 4.68], "O52": [0.98, 4.76, 0.45], "O53": [6.26, 6.1, 4.72], "O54": [1.73, 4.51, 9.46], "O55": [3.7, 1.28, 6.33], "O56": [0.32, 9.45, 6.66], "O57": [8.4, 6.64, 1.35], "O60": [9.61, 4.66, 2.38], "O62": [0.8, 8.38, 8.98], "O68": [0.01, 2.85, 3.29], "O71": [3.44, 6.34, 4.18], "O77": [9.59, 4.76, -0.29], "O80": [8.14, 7.73, 4.01], "O84": [-0.2, 2.97, 9.42], "O87": [8.72, 9.48, 1.88], "O88": [2.94, 3.85, 7.11], "O89": [7.37, 10.69, 5.25], "O90": [3.67, 4.31, 0.26], "O93": [10.53, 9.35, 3.75], "O94": [4.27, 5.0, 8.96], "O98": [6.25, 7.76, 1.73], "Si99": [10.35, 4.09, 3.67], "Si105": [1.47, 9.18, 7.72], "Si107": [9.7, 2.98, 6.28], "Si108": [3.25, 5.42, 7.62], "Cu113": [12.17, 6.03, 7.74]}}], "notes_on_the_results": {"warnings": ["HSE06 often shares a hole between two O in silica, as at five of our six sites of Al there, where spin resonance finds it on one."]}}